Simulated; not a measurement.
{"formula": "YFeGe2O7", "space_group": "C2/m", "property": "band gap and magnetic moments under pressure", "method": {"name": "r²SCAN+U (U = 2.5 eV on Fe), from cells of slightly less and more volume with the shape and atoms relaxed, at 0 K", "program": "dft", "known_error": "In our tests of r²SCAN on nine mostly stiff crystals without moments, the gap's dE/d ln V was on average 1.0 eV from the measured one and its dE/dP 7 meV per GPa, though a soft crystal's error per GPa can be many times that, and those tests say nothing of a magnet's slopes."}, "notes": ["The remaining notes are on the crystal's structure and ground state.", "In our tests on oxides, the gap in r²SCAN with a U missed measured ones by 0.5 eV on average, and was about as often too wide as too narrow.", "r²SCAN+U can choose the wrong magnetic order, or give one to a crystal that really has none."], "caution": "Some of these results are doubtful; see the notes after them.", "structure": {"cell": {"a": 10.761, "b": 8.515, "c": 6.712, "beta": 117.64}, "sites": [["Y", "4g", 0, 0.2112, 0], ["Fe", "4h", 0, 0.3029, 0.5], ["Ge", "4i", 0.2211, 0, 0.516], ["Ge", "4i", 0.3006, 0, 0.0707], ["O", "4i", 0.1303, 0, 0.0297], ["O", "4i", 0.3167, 0, 0.8142], ["O", "4i", 0.3682, 0, 0.4648], ["O", "8j", 0.1122, 0.3217, 0.8297], ["O", "8j", 0.1125, 0.1649, 0.4036]], "relaxed_in": "r²SCAN+U (U = 2.5 eV on Fe)", "starting_structure": "a measured one from the Crystallography Open Database"}, "values": {"gap_slope_with_pressure_meV_per_GPa": -4.1, "gap_slope_with_log_volume_eV": 0.43, "least_direct_gap_slope_with_log_volume_eV": 0.23, "log_moment_slope_with_log_volume": 0.04, "hydrostatic_bulk_modulus_GPa": 106}, "ground_state": {"method": "r²SCAN+U", "program": "dft", "energy_above_hull_meV_per_atom": 24, "band_gap_eV": 3.07, "magnetic_order": "antiferromagnetic"}, "notes_on_the_results": {"notes": ["With 2% less and more volume (steps of 0.02 in ln V), and the shape and atoms relaxed, in the same magnetic order, the pressure changes by +2.18 and −2.07 GPa, which is a bulk modulus of 106 GPa. Each 1% of volume changes a by 0.05%, b by 0.64% and c by 0.10%, and the angles too.", "The r²SCAN+U gap changes by −12 meV when squeezed and by +5 meV when stretched, so dE/d ln V is 0.43 eV and dE/dP is −4.1 meV per GPa. The two sides differ, so that slope is rough.", "The least direct gap changes by −8 meV when squeezed and by +1 meV when stretched, so its dE/d ln V is 0.23 eV and its dE/dP is −2.1 meV per GPa. The two sides differ, so that slope is rough.", "The integral of the spin density's size, which is 0.44 μB per atom, changes by −0.07% when squeezed and by +0.07% when stretched, so d ln m/d ln V is 0.04.", "A slope of under 1 eV in the volume is within the method's error, so even its sign is unsure.", "The remaining notes are on the crystal's structure and ground state.", "The crystal's relaxation began in space group P2_1/m with 44 atoms in the primitive cell, and ended within 0.03 Å of the higher symmetry of space group C2/m."]}, "run_times": {"this_property": ["r²SCAN+U relaxation in a fixed cell, 9 runs (88 atoms, 36 k-points, spin-polarised): from 2.6 min (1 step) to 6.2 min (6 steps) on 16 vCPUs (AMD EPYC), summing to 41 min.", "r²SCAN+U single point, 3 runs (44 atoms, 75 k-points, spin-polarised): 31 to 38 s each on 16 vCPUs (AMD EPYC), summing to 1.8 min.", "r²SCAN+U single point with band energies, 3 runs (44 atoms, 75 k-points, bands at 52 k-points, spin-polarised): 51 to 77 s each on 16 vCPUs (AMD EPYC), summing to 3.3 min.", "Together these used 12 vCPU-hours."]}}